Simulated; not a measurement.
{"formula": "BaMgF4", "space_group": "Cmc2_1", "property": "Pockels effect", "method": {"name": "r²SCAN perturbation theory for χ⁽²⁾, the Raman tensors, the Born charges and the vibrations at Γ, in a clamped cell at 0 K and at low optical frequency", "program": "Our DFT code, with our own scripts for combining those by Veithen, Gonze and Ghosez's formula", "known_error": "In our tests on ten bulk crystals with gaps over 1.5 eV in r²SCAN, a main entry was typically 16% from the measured one and 0.6 to 1.3 times it, but three or four times off against films of AlN and GaN, and other entries were rougher."}, "notes": ["r is in Voigt's notation, with x, y and z along a, b and c. Symmetry gives the entries that aren't listed, and all change sign in the inverted crystal.", "Each largest value is over all polarisations of the light and directions of the field. The field's sense, which isn't given, is the one that makes r positive, and its parts' signs follow that.", "A field E changes the refractive index n by −n³rE/2.", "The remaining notes are on the crystal's structure and ground state.", "The gap of a halide in r²SCAN is typically 25 to 35% too narrow, by our tests."], "caution": "Some of these results are doubtful; see the notes after them.", "values": {"largest_r_pm_per_V": 0.98, "largest_n3r_pm_per_V": 3.24, "largest_n3r_over_the_permittivity_along_the_field_pm_per_V": 0.37, "of_the_largest_r": {"light_polarised": "at θ = 30° from z and φ = 90° from x", "field": "at θ = 39° from z and φ = −90° from x", "electrons_part_pm_per_V": 0.0, "ions_part_pm_per_V": 0.97, "clamped_permittivity_along_the_field": 11.1, "vibrations_that_give_most": [{"frequency_cm-1": 55, "part_pm_per_V": 0.56, "kinetic_energy": "58% on Ba and 38% on F"}, {"frequency_cm-1": 95, "part_pm_per_V": 0.45, "kinetic_energy": "75% on F and 20% on Ba"}, {"frequency_cm-1": 78, "part_pm_per_V": 0.28, "kinetic_energy": "82% on Ba and 15% on F"}]}, "of_the_largest_n3r_over_the_permittivity": {"light_polarised": "along c", "field": "along c", "refractive_index": 1.497, "r_pm_per_V": 0.93, "electrons_part_pm_per_V": 0.01, "ions_part_pm_per_V": 0.92, "clamped_permittivity_along_the_field": 8.28, "vibrations_that_give_most": [{"frequency_cm-1": 95, "part_pm_per_V": 0.72, "kinetic_energy": "75% on F and 20% on Ba"}, {"frequency_cm-1": 158, "part_pm_per_V": -0.47, "kinetic_energy": "65% on F and 26% on Ba"}]}, "r_pm_per_V": {"r33": -0.93, "r42": 0.71, "r13": -0.56, "r51": 0.26, "r23": -0.26}, "electrons_parts_pm_per_V": {"r33": -0.01, "r42": -0.01, "r13": 0.05, "r51": 0.05, "r23": -0.01}, "ions_parts_pm_per_V": {"r33": -0.92, "r42": 0.72, "r13": -0.6, "r51": 0.22, "r23": -0.25}, "refractive_indices_for_light_polarised": {"along a": 1.504, "along b": 1.476, "along c": 1.497}}, "measured": ["Measured: refractive index 1.4604 (at 1064 nm, along c).", "Measured: refractive index 1.4678 (single crystal, at 532 nm, middle principal value, 298 K).", "Measured: refractive index 1.467 (at 532 nm, along c).", "Measured: refractive index 1.4436 (single crystal, at 1064.2 nm, least principal value, 298 K).", "Measured: refractive index 1.458 (at 1064 nm, along c)."], "structure": {"cell": {"a": 4.124, "b": 14.477, "c": 5.819}, "sites": [["Ba", "4a", 0, 0.148, 0], ["Mg", "4a", 0, 0.4141, 0.0366], ["F", "4a", 0, 0.079, 0.5453], ["F", "4a", 0, 0.3039, 0.2337], ["F", "4a", 0, 0.333, 0.772], ["F", "4a", 0, 0.4753, 0.3462]], "relaxed_in": "r²SCAN", "starting_structure": "a measured one from the Crystallography Open Database"}, "ground_state": {"method": "r²SCAN", "program": "our DFT code", "energy_above_hull_meV_per_atom": 4, "magnetic_order": "none"}, "repeats": [{"of": "the Pockels tensor", "report": ["Pockels effect: ABINIT reaches it only in the LDA, so both programs were run in that, on the same structure. ABINIT has norm-conserving potentials. Their differences in the permittivity, the Born charges and the force constants were added to those in r²SCAN, and those in χ⁽²⁾ and the Raman tensors in proportion to these tensors' size.", "The largest r is then 0.98 pm/V, n³r is 3.25 pm/V, and n³r over the permittivity 0.40 pm/V.", "The repeat adds ABINIT's difference from our DFT code, which is known only in the LDA. So it tests neither our DFT code's nonlinear response in any other functional, nor our own scripts, which work out the figures for both codes."], "run_times": {"this_calculation": ["Our DFT code, LDA DFPT Raman tensors and χ⁽²⁾ with their ground state (12 atoms, 48 k-points, 100-point k-mesh for the density and further k-points of its own for the field's response): 18 s on 16 vCPUs (AMD EPYC).", "Our DFT code, LDA DFPT Γ-point phonons, permittivity and Born charges with their ground state (12 atoms, 48 k-points, further k-points of its own for the field's response): 16 s on 16 vCPUs (AMD EPYC)."]}}], "notes_on_the_results": {"notes": ["The electrons' response keeps r²SCAN's own gap, which is about 8.0 eV on its k-mesh, though a mesh can miss the band edges. The cell is clamped, as above its acoustic resonances, so the part that a piezoelectric strain adds is left out.", "An error of 0.06 eV/Å² in the force constants could change the largest r by up to about 0.15 pm/V.", "The product n³r is largest for about the same light and field as r.", "An error of 0.06 eV/Å² in the force constants could change the r in the largest n³r over the permittivity by up to about 0.09 pm/V."]}, "run_times": {"this_property": ["Our DFT code, r²SCAN DFPT Raman tensors and χ⁽²⁾ with their ground state (12 atoms, 48 k-points, 100-point k-mesh for the density and further k-points of its own for the field's response): 31 s on 16 vCPUs (AMD EPYC).", "Our DFT code, r²SCAN DFPT Γ-point phonons, permittivity and Born charges with their ground state (12 atoms, 48 k-points, further k-points of its own for the field's response): 18 s on 16 vCPUs (AMD EPYC).", "Together these used 13 vCPU-minutes."]}}